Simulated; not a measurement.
{"reaction": "[TiF₅(H₂O)]⁻ + e⁻ ⇌ [TiF₅(H₂O)]²⁻", "what": "Reduction of Ti(IV) with 5 × fluoride, at a net charge of −1, to Ti(III), with no proton", "ligand": {"name": "fluoride", "as_a_neutral_molecule": "HF", "SMILES_without_its_movable_protons,_and_with_its_donors_numbered": "[F-:1]"}, "about": "An equilibrium in water at 25 °C and infinite dilution, of the sort that decides what wet etches, cleans and polishes dissolve and keep in solution. A complex here has one central atom, and is given in its lowest form found, with whatever number of bound waters that has. Ions and ligands are crossed to fill series, so many of these species would really precipitate, polymerise or react further, or form too slowly to be seen, and none of that is considered.", "series": ["Reduction of M(IV) with 5 × fluoride, at a net charge of −1, to M(III), with no proton", "Reduction of Ti(IV) with 5 × L, at a net charge of −1, to Ti(III), with no proton", "Reduction of Ti(IV) with n × fluoride, at a net charge of −1, to Ti(III), with no proton", "Reduction of Ti(IV) with 5 × fluoride, at a net charge of q, to Ti(III), with no proton"], "method": {"solvent": "There are two models of the water, both inside a continuum. The fuller one gives each solute 12 explicit outer waters, beyond any that are bound to its centre. The other has no outer waters. The continuum has no hydrogen bonds, and hydrates small or highly charged ions too weakly, so without outer waters a reaction that neutralises charge is often too favourable by many powers of ten.", "structures": "The learned potential OrbMol-v2, with a cheap continuum and corrections from DFT, searched the number of bound waters, the donors, the protons' places, the shape and the conformation. The lowest forms were then relaxed in B3LYP-D4 by PySCF, in C-PCM water with SMD's radii, with def2-SVP on H to F, def2-TZVP on heavier atoms (less the main groups' f functions), and diffuse functions on N, chalcogens and halogens. They were ranked by their free energy in ωB97M-V, the main method, less 8 kJ/mol for each bound water, which is our estimate of its gain from outer waters. The lowest was given outer waters, as were any close second and any likely form with one or two more bound waters, which may last only among outer ones. The lowest of those was then taken, by that method and the potential's vibrations, or by DFT's own where those were in doubt. It's used in every method. The model with no outer waters uses the form from which that cluster was begun, which needn't be its own lowest. Except under its clusters, a species is described below as it is with no outer waters.", "outer_waters": "The learned potential searched about 250 arrangements of the outer waters on that form, and B3LYP-D4 relaxed the whole of the likeliest cluster in which the solute keeps its protons and ligands. Its vibrations are from one-sided differences of DFT's forces, less the potential's estimate of their anharmonic error. A solute X has the chemical potential of X(H₂O)₁₂, less that of (H₂O)₁₂ at a twelfth of the liquid's concentration. One minimum so stands for the liquid's many arrangements. Bound waters may come off as it relaxes, which leaves more than 12 outer ones, and those further ones are subtracted at water's own chemical potential. The solute's conformation isn't searched again among the waters, so it may keep an inner hydrogen bond that they would really open. A free ligand, or an ion with only water's ligands, usually has the mean of two or three independent searches. Any CCSD(T) value with outer waters is ωB97M-V's, plus what CCSD(T) changes in the reaction without them, in which each proton is for this counted as H₃O⁺ less H₂O. There is none if a species has another form among the waters.", "free_energies": "All methods share the terms for nuclear motion: a rigid rotor with B3LYP-D4's unscaled harmonic vibrations, from differences of its forces, with Grimme's free-rotor entropy for modes under about 100 cm⁻¹. Small imaginary wavenumbers, which waters' nearly free turns often give, count as real. The terms include the spin's multiplicity and the symmetry number, which for a complex and its clusters is that of its donors on the nearest ideal polyhedron, halved if it's chiral and its ligand isn't. A linear complex has the whole molecule's, if that is larger. Other forms, conformers and orbital degeneracy aren't counted. Solutes are at 1 mol/L, and water is the pure liquid.", "stand_ins": "So it searched again, with a closed-shell element standing in for the centre, for the forms and outer waters of [TiF₅(H₂O)]⁻, and for the forms and outer waters of [TiF₅(H₂O)]²⁻. DFT relaxed both results with the real element, and the second was taken if it was clearly lower or a new form.", "energies": "Final energies are single points by PySCF, in the def2-TZVPD basis with density fitting, in SMD's continuum of water at 25 °C, with SMD18's radii for Br and I and at least 2 Å for each metal. Elements past Kr have def2's scalar-relativistic core potentials, and there is no other relativity, no spin–orbit coupling and no counterpoise correction. The second continuum is C-PCM, with 1.2 times the van der Waals radii (1.32 Å for H, and at least 2.4 Å for metals) and no surface tensions. The values in a vacuum are on the same structures. There most ions with two or more negative charges don't bind their last electrons, which only the basis holds in. Open shells are unrestricted. Several fillings of the centre's open shell were tried where its levels lie close.", "water": "With outer waters, a water molecule's chemical potential is the step from (H₂O)₁₂ to (H₂O)₁₃, by the means of about 16 searches of each. Without them, it's that of one molecule in the continuum, at 55.34 mol/L.", "protons": "With outer waters, the proton's chemical potential is calculated, as the step from (H₂O)₁₂ to H⁺(H₂O)₁₂. Without them it isn't calculated: its hydration free energy is −1112.5 kJ/mol, which Tissandier and colleagues derived from measurements (as given by Kelly, Cramer and Truhlar, J. Phys. Chem. B 111, 408).", "electrons": "The electron is at the standard hydrogen electrode, with H₂ gas at 1 bar calculated in the same method.", "properties": "Charges, spins and Wiberg's bond orders are of ωB97M-V's orbitals in SMD, in intrinsic atomic orbitals that are built on the free atoms' Hartree–Fock orbitals. The frontier levels are that calculation's too, where the lowest empty one is often a diffuse state, and the dipole is about the centre of mass.", "tests": "Of 464 species that were searched again with twice the starts, 13 came out over 14 kJ/mol lower with outer waters, which is 2.5 powers of ten in a constant, and 13 as much higher. The largest fall was 25 kJ/mol. Of 925 searches of outer waters on ions that had several, 1 ended over 25 kJ/mol above their middle one, or the lower of two. Such a stray is left out, but wouldn't be noticed in a complex with a ligand, which nearly always has only one. In 189 reactions with no outer waters, ωB97M-V/def2-QZVPPD was 2.9 kJ/mol from the main method on average (4.2% of their free energies' mean size). In 189 reactions with no outer waters, ωB97M-V by Psi4 was 0.9 kJ/mol from the main method on average (1.3% of their free energies' mean size).", "runs": "The runs below include those on rival forms, whose warnings needn't apply to the forms that are used."}, "results": [{"model": "with 12 outer waters", "equation": "[TiF₅(H₂O)]⁻ + e⁻ ⇌ [TiF₅(H₂O)]²⁻", "known_error": "Against 76 potentials that were measured, or follow from measured constants, ωB97M-V's values with 12 outer waters were 0.20 V off on average (34% of their mean size), with a mean error of +0.12. The other methods' average misses were: PBE0-D3(BJ) 0.19, r²SCAN-D4 0.31, CCSD(T) 0.08 (on 12). Between like-charged cases that differ only in the ion or the ligand, the 104 changes were off by 35% of their measured mean size, and 96% of the 83 of 0.2 V or more had the right sign. Within one oxidation state, the 46 changes were off by 14% of their measured mean size, and 100% of the 35 of 0.2 V or more had the right sign. The check of ωB97M-V, whose marks were 0.3 V, 50% and 85%, was passed. For the 4 with this case's charges, the mean error was +0.44. Too few have this ion or this ligand to give an error for those.", "scatter": "Independent searches of one solute's outer waters scatter by about 6 kJ/mol, which here is a standard deviation of about 0.08 in the value.", "standard potential against the hydrogen electrode, in V": {"ωB97M-V": -0.41, "PBE0-D3(BJ)": -0.6, "r²SCAN-D4": -1.1}, "agreement": "The 3 methods agree in sign, and span 0.69, or 168% of ωB97M-V's value. They share the structures and the model of the water, whose errors aren't in that spread."}, {"model": "with no outer waters", "equation": "[TiF₅(H₂O)]⁻ + e⁻ ⇌ [TiF₅(H₂O)]²⁻", "known_error": "Against 76 potentials that were measured, or follow from measured constants, ωB97M-V's values with no outer waters were 0.47 V off on average (83% of their mean size), with a mean error of +0.43. The other methods' average misses were: PBE0-D3(BJ) 0.36, r²SCAN-D4 0.27, LC-ωPBE-D3(BJ) 0.44, CCSD(T) 0.29 (on 12). Between like-charged cases that differ only in the ion or the ligand, the 104 changes were off by 29% of their measured mean size, and 99% of the 83 of 0.2 V or more had the right sign. Within one oxidation state, the 46 changes were off by 18% of their measured mean size, and 100% of the 35 of 0.2 V or more had the right sign. The check of ωB97M-V, whose marks were 0.3 V, 50% and 85%, was missed. For the 4 with this case's charges, the mean error was +0.18. Too few have this ion or this ligand to give an error for those.", "standard potential against the hydrogen electrode, in V": {"ωB97M-V": -0.91, "PBE0-D3(BJ)": -1.27, "r²SCAN-D4": -1.79, "LC-ωPBE-D3(BJ)": -1.0}, "agreement": "The 4 methods agree in sign, and span 0.88, or 97% of ωB97M-V's value. They share the structures and the model of the water, whose errors aren't in that spread.", "in_another_continuum": {"ωB97M-V in C-PCM": -0.98}}], "free_energy's_parts_kJ_per_mol, with H₂ as the reductant": {"ωB97M-V energy in a vacuum": 1900.8, "ωB97M-V SMD solvation": -672.2, "the protons' cited hydration": -1112.5, "B3LYP-D4 nuclear motion, with spin and symmetry": -27.9, "total with no outer waters": 88.3, "ωB97M-V change to the model with outer waters": -48.3, "total with 12 outer waters": 40.0}, "species": [{"species": "[TiF₅(H₂O)]⁻", "spin": "singlet", "coordination_number": 6, "shape": "octahedral", "opposite_each_other": ["F and F", "F and F", "F and H₂O"], "bonds_to_the_centre": [{"donor": "F", "B3LYP-D4_lengths_Å": [1.814, 1.852, 1.852, 1.859, 1.86], "ωB97M-V_bond_orders": [0.78, 0.68, 0.68, 0.67, 0.67]}, {"donor": "H₂O", "B3LYP-D4_lengths_Å": [2.244], "ωB97M-V_bond_orders": [0.25]}], "ωB97M-V_charges_e": {"Ti": 1.66, "F, on average": -0.56, "H₂O": 0.15}, "most_positive_proton": {"on": "O", "ωB97M-V_charge_e": 0.434, "B3LYP-D4_bond_length_Å": 0.971}, "ωB97M-V_levels_eV": {"highest filled": -12.261, "lowest empty": 0.364}, "ωB97M-V_dipole_D": 6.73, "ωB97M-V_SMD_solvation_energy_kJ_per_mol": -274.8, "B3LYP-D4_zero_point_energy_kJ_per_mol": 90.8, "symmetry_number": 4, "searched": {"relaxations by the learned potential": 704, "constitutions ranked by DFT": 16, "forms that DFT began to relax": 17}, "other_forms": [{"form": "[TiF₅]⁻", "spin": "singlet", "shape": "trigonal bipyramidal", "donors": {"F": 5}, "free_energy_above_it_with_no_outer_waters_kJ_per_mol": {"ωB97M-V": 12.3, "PBE0-D3(BJ)": 5.0, "r²SCAN-D4": 12.2, "LC-ωPBE-D3(BJ)": 5.4}}], "B3LYP-D4_harmonic_wavenumbers_cm⁻¹": "109 117 132 145 211 228 231 246 257 260 284 430 470 555 557 568 615 618 1577 3750 3826", "B3LYP-D4_atoms_Å": "Ti 0.000 0.000 0.000; F 1.551 0.782 0.664; F -0.497 -0.655 1.617; F -0.852 1.643 0.088; F 1.001 -1.441 -0.592; F -1.481 -0.694 -0.884; O 0.610 0.814 -2.000; H 1.445 0.470 -2.357; H 0.680 1.782 -2.049", "its_clusters_with_outer_waters": [{"hydrogen_bonds_given_to_the_outer_waters": 2, "hydrogen_bonds_taken_from_them": 6, "ωB97M-V_charge_on_them_e": -0.03, "B3LYP-D4_bonds_to_the_centre_Å": {"F": [1.836, 1.84, 1.865, 1.865, 1.893], "H₂O": [2.112]}, "ωB97M-V_chemical_potential_less_that_with_no_outer_waters_kJ_per_mol": -6.8}], "the_first_cluster's_B3LYP-D4_atoms_Å": "Ti 0.000 0.000 0.000; F 1.763 0.262 0.547; F -0.413 -0.860 1.574; F -0.464 1.683 0.569; F 0.487 -1.556 -0.905; F -1.762 -0.209 -0.660; O 0.515 0.943 -1.818; H 1.356 0.558 -2.243; H 0.660 1.931 -1.745; O -3.229 1.084 -4.170; H -2.294 1.310 -4.403; H -3.774 1.333 -4.932; O -1.736 4.255 -1.186; H -2.098 4.931 -1.779; H -2.290 3.445 -1.344; O -3.225 2.004 -1.537; H -2.730 1.257 -1.147; H -3.319 1.757 -2.484; O 1.159 -0.615 -5.229; H 0.595 0.182 -5.148; H 0.682 -1.280 -4.673; O -2.735 -1.398 -2.988; H -2.458 -1.045 -2.119; H -2.984 -0.594 -3.496; O 3.017 2.658 -0.194; H 2.244 3.105 -0.600; H 2.654 1.804 0.114; O -0.173 -2.326 -3.516; H 0.189 -2.118 -2.633; H -1.109 -2.019 -3.449; O 2.633 -0.048 -2.944; H 2.301 -0.191 -3.861; H 3.291 0.687 -2.966; O -0.560 1.502 -4.418; H -0.302 1.297 -3.493; H -0.276 2.419 -4.557; O 4.382 2.029 -2.511; H 4.300 2.800 -3.092; H 3.935 2.295 -1.668; O 1.510 -2.019 3.254; H 2.362 -1.744 2.885; H 0.850 -1.604 2.666; O 0.818 3.588 -1.673; H -0.116 3.897 -1.509; H 1.074 3.959 -2.531"}, {"species": "[TiF₅(H₂O)]²⁻", "spin": "doublet", "spins_tried": ["doublet"], "ωB97M-V_⟨S²⟩": 0.751, "coordination_number": 6, "shape": "octahedral", "opposite_each_other": ["F and F", "F and F", "F and H₂O"], "bonds_to_the_centre": [{"donor": "F", "B3LYP-D4_lengths_Å": [1.926, 1.928, 1.971, 2.009, 2.009], "ωB97M-V_bond_orders": [0.55, 0.55, 0.49, 0.42, 0.42]}, {"donor": "H₂O", "B3LYP-D4_lengths_Å": [2.291], "ωB97M-V_bond_orders": [0.22]}], "ωB97M-V_charges_e": {"Ti": 1.44, "F, on average": -0.71, "H₂O": 0.11}, "ωB97M-V_spin_on_the_centre": 0.94, "most_positive_proton": {"on": "O", "ωB97M-V_charge_e": 0.424, "B3LYP-D4_bond_length_Å": 0.971}, "ωB97M-V_levels_eV": {"highest filled": -6.617, "lowest empty": 0.879}, "ωB97M-V_dipole_D": 9.33, "ωB97M-V_SMD_solvation_energy_kJ_per_mol": -946.9, "B3LYP-D4_zero_point_energy_kJ_per_mol": 84.4, "symmetry_number": 4, "searched": {"relaxations by the learned potential": 352, "constitutions ranked by DFT": 6, "forms that DFT began to relax": 18}, "other_forms": [{"form": "[TiF₅]²⁻", "spin": "doublet", "shape": "trigonal bipyramidal", "donors": {"F": 5}, "free_energy_above_it_with_no_outer_waters_kJ_per_mol": {"ωB97M-V": 7.8, "PBE0-D3(BJ)": -0.4, "r²SCAN-D4": 6.0, "LC-ωPBE-D3(BJ)": 1.3}}], "B3LYP-D4_harmonic_wavenumbers_cm⁻¹": "76 106 124 126 159 186 198 215 222 229 248 362 366 414 434 476 491 508 1578 3759 3832", "B3LYP-D4_atoms_Å": "Ti 0.000 0.000 0.000; F -0.378 -1.922 0.216; F -0.958 0.088 -1.764; F 0.995 0.093 1.742; F 1.668 -0.281 -0.924; F -1.608 0.573 0.893; O 0.434 2.235 -0.249; H 0.525 2.544 -1.165; H 1.231 2.551 0.205", "its_clusters_with_outer_waters": [{"hydrogen_bonds_given_to_the_outer_waters": 2, "hydrogen_bonds_taken_from_them": 9, "ωB97M-V_charge_on_them_e": -0.4, "B3LYP-D4_bonds_to_the_centre_Å": {"F": [1.897, 1.992, 1.994, 1.997, 2.032], "H₂O": [2.183]}, "ωB97M-V_chemical_potential_less_that_with_no_outer_waters_kJ_per_mol": -62.2}], "the_first_cluster's_B3LYP-D4_atoms_Å": "Ti 0.000 0.000 0.000; F -0.313 -1.962 0.201; F -0.992 -0.007 -1.773; F 0.882 0.125 1.781; F 1.648 -0.212 -0.915; F -1.730 0.348 0.929; O 0.209 2.167 -0.159; H -0.508 2.662 -0.638; H 0.331 2.589 0.722; O -2.052 -0.597 3.490; H -1.503 -0.052 4.072; H -1.912 -0.221 2.596; O 0.495 2.658 2.565; H -0.482 2.723 2.635; H 0.668 1.694 2.443; O -0.694 -2.963 2.690; H -0.506 -2.646 1.778; H -1.164 -2.203 3.093; O -2.763 -2.872 -0.569; H -3.355 -2.143 -0.296; H -1.868 -2.556 -0.316; O -1.682 3.356 -1.700; H -2.444 2.744 -1.622; H -1.211 3.005 -2.492; O -3.403 1.096 -1.919; H -3.922 0.645 -1.221; H -2.524 0.643 -1.880; O -4.170 -0.509 0.241; H -3.317 -0.185 0.610; H -4.811 -0.443 0.965; O -2.303 2.685 2.216; H -2.864 2.419 2.960; H -2.173 1.862 1.698; O -4.244 0.946 -4.497; H -4.899 1.649 -4.624; H -3.991 0.999 -3.538; O -0.330 1.848 -3.594; H -0.567 1.105 -2.988; H -0.845 1.687 -4.421; O -1.894 1.398 -5.831; H -1.989 2.206 -6.358; H -2.777 1.269 -5.398; O 2.374 1.261 -3.124; H 1.479 1.532 -3.422; H 2.187 0.724 -2.326"}], "run_times": ["a search by a learned potential (OrbMol-v2, with a cheap continuum), with single points by B3LYP-D4 in C-PCM water in PySCF, 2 runs (3 to 9 atoms): 18 to 67 s each on 8 vCPUs (AMD EPYC).", "relaxation of the likeliest forms by B3LYP-D4 in C-PCM water, in PySCF, 3 runs (3 to 9 atoms): 17 to 378 s each on 4 vCPUs (AMD EPYC).", "a search by a learned potential (OrbMol-v2, with a cheap continuum), with single points and forces by B3LYP-D4 in C-PCM water in PySCF, 2 runs (9 to 12 atoms): 109 to 153 s each on 8 vCPUs (AMD EPYC).", "a search by a learned potential (OrbMol-v2, with a cheap continuum and a closed-shell stand-in for the centre), with single points by B3LYP-D4 in C-PCM water in PySCF (9 atoms): 87 s on 8 vCPUs (AMD EPYC).", "a search by a learned potential (OrbMol-v2, with a cheap continuum and a closed-shell stand-in for the centre), with single points and forces by B3LYP-D4 in C-PCM water in PySCF, 2 runs (9 to 12 atoms): 101 to 103 s each on 8 vCPUs (AMD EPYC).", "vibrations by B3LYP-D4 in C-PCM water, in PySCF, 6 runs (2 to 9 atoms): 5 to 233 s each on 4 vCPUs (AMD EPYC, Intel Xeon).", "def2-TZVPD single points in PySCF, in four functionals in SMD water, and in ωB97M-V also in C-PCM and a vacuum, 9 runs (2 to 9 atoms): 5 to 249 s each on 4 vCPUs (AMD EPYC).", "a search for forms with more bound waters by a learned potential (OrbMol-v2, with a cheap continuum), with single points by B3LYP-D4 in C-PCM water in PySCF (12 atoms): 28 s on 8 vCPUs (AMD EPYC).", "a search of outer waters by a learned potential (OrbMol-v2, with a cheap continuum), 2 runs (45 atoms): 774 to 821 s each on 32 vCPUs (AMD EPYC).", "relaxation with outer waters by B3LYP-D4 in C-PCM water, in PySCF, 4 runs (45 atoms): 764 to 4,030 s each on 16 vCPUs (AMD EPYC).", "a search of outer waters by a learned potential (OrbMol-v2, with a cheap continuum), with a closed-shell stand-in for the centre, 2 runs (45 atoms): 1,112 to 1,170 s each on 32 vCPUs (AMD EPYC).", "vibrations with outer waters by B3LYP-D4 in C-PCM water, in PySCF, 4 runs (45 atoms): 1,020 to 1,780 s each on 32 vCPUs (AMD EPYC).", "def2-TZVPD single points in PySCF, in three functionals in SMD water, 2 runs (45 atoms): 936 to 1,007 s each on 16 vCPUs (AMD EPYC).", "relaxation of the likeliest forms by B3LYP-D4 in C-PCM water, in PySCF, 2 runs (9 atoms): 601 to 730 s each on 8 vCPUs (AMD EPYC).", "relaxation by B3LYP-D4 in C-PCM water, in PySCF (2 atoms): 17 s on 4 vCPUs (AMD EPYC)."]}